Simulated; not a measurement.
{"material": "amorphous SiO₂/largely crystalline HfO₂ with an oxide layer of 50% In and 50% Sr", "family": "dipole layers between amorphous silica and largely crystalline hafnia", "design": {"dopant": "Sr", "codopant": "In", "share": 50}, "added_cations_1e14_per_cm2": {"In": 3.63, "Sr": 3.63}, "method": "Learned potentials made this structure. NEP89 quenched the two films, and PET-MAD relaxed them, and then, with every mass set to 25 u, melted the middle of the stack at 5000 K, held it at 3200 K for 4.5 ps, cooled it to 1400 K in 9 ps and then to 100 K, and relaxed it. r²SCAN at 500 eV (PAW, Γ point, dipole correction) then relaxed it for up to 12 steps, towards 0.12 eV/Å. Atoms tagged 0 stayed where the potentials put them, and those tagged 2 moved as one body. The undoped stacks' and crystalline oxides' values were calculated beforehand in the DFT code, with the same PAW files. A threshold shift is the vacuum step of a blank, which is the same stack with a layer of HfO₂, less this stack's.", "check_against_measurements": "This method missed its check: for six elements, differences between mean shifts were 0.32 V off, where 0.25 was allowed and predicting no change gives 0.44. That supports a large change's direction, and not its size. The other quantities are unchecked. No measured shift was compared for In. Measured with Sr alone, in other stacks: the most negative of five caps of unknown dose (Kirsch et al., Applied Physics Letters, 2008), whose shifts were 0.25 to 0.6 V in size (Sivasubramani et al., VLSI Symposium 2007).", "limits": "There is no silicon channel, gate metal or fixed charge, and the layer was put at the interface by hand. The potentials have no explicit long-range electrostatics. PET-MAD's energies favour large dipoles more than r²SCAN's do, so it probably exaggerates differences between layers. The slab's free faces can set its gap. The melt's height is fixed by an assumed volume for each oxide, which the added thickness mostly repeats.", "note": "This is one small glass. Its step scatters from glass to glass by 0.6 to 1.2 V, depending on the layer, so only the mean of many is a prediction. A state's shares are as the DFT code divides it among the atoms, and another division would give other shares.", "zero_of_the_shifts": "The blank only adds HfO₂ to HfO₂, which should shift nothing, yet its vacuum step lies 0.26 ± 0.05 V from that of the stack with no layer, for an unknown cause. So the zero of these shifts is unsure by about that much, and those from the blank were mostly more negative than the measured ones.", "threshold_shift_of_all_cells_V": {"mean": -0.814, "standard_error": 0.07, "cells": 127, "mean_from_the_stack_with_no_layer": -0.549}, "r2SCAN": {"vacuum_step_hafnia_less_silica_eV": -0.263, "slab_gap_eV": 2.966, "highest_filled_state_shares": {"O": 0.95, "Si": 0.0, "Hf": 0.05, "In": 0.0, "Sr": 0.0}, "lowest_empty_state_shares": {"O": 0.57, "Si": 0.03, "Hf": 0.02, "In": 0.34, "Sr": 0.03}, "threshold_shift_V": -1.322, "largest_force_left_eV_per_angstrom": 0.103, "dopants": {"In": {"effective_coordination_number": 4.36, "oxygen_bond_angstrom": 2.076, "share_of_its_oxygens_on_Si": 0.33, "share_of_its_oxygens_on_Hf": 0.58}, "Sr": {"effective_coordination_number": 5.12, "oxygen_bond_angstrom": 2.499, "share_of_its_oxygens_on_Si": 0.38, "share_of_its_oxygens_on_Hf": 0.69}}, "Si_O_Si_bridges": 44, "oxygens_on_one_Si": 8, "O_O_bonds": 0}, "structure_from_the_learned_potentials": {"cell_angstrom": [10.5, 10.5, 29.0], "elements": "O O Si O O O O Si O O O Si O O O Si O Si Si O O O O O O O Si O Si Si O O O Si O O Si O Si O Si O O O O Si O O Si O Si O O O O Si O O Si O O Si Si O O Si Si O Si Si O O O Hf O Hf O Hf Hf Hf Hf Hf O O O O O Hf O O O O O O O Hf O Hf O Hf O Hf O O Hf O Hf O Hf O O O Hf O O O O Hf O O O O O Hf O Hf Hf O O O Hf O Hf O O O O Hf O Hf O O O O In O In O In O O Sr O Sr Sr O Sr O O O In O", "tags": "011101100111100111110100110110010101000001100110000011000111101100001101111222121222221211121211222122211122121111222122121211211211111122222121111111111111111111", "positions_angstrom": [[8.967, 6.445, 8.346], [8.17, 8.312, 12.893], [3.349, 3.893, 11.698], [4.912, 6.82, 9.909], [9.405, 0.626, 8.232], [8.134, 5.603, 12.569], [9.337, 4.75, 10.475], [9.169, 3.607, 6.477], [5.308, 5.463, 5.518], [9.046, 1.516, 17.893], [6.381, 9.574, 14.405], [7.567, 7.056, 12.016], [3.831, 8.14, 12.074], [7.286, 8.563, 8.109], [1.901, 3.538, 7.759], [1.954, 10.358, 10.94], [8.438, 0.623, 10.544], [2.067, 4.367, 9.157], [9.646, 0.001, 9.679], [2.679, 9.488, 9.775], [4.008, 9.13, 7.598], [3.673, 4.659, 9.171], [6.119, 5.39, 7.95], [0.86, 5.498, 9.019], [5.973, 0.98, 11.37], [2.028, 1.567, 17.865], [3.455, 10.267, 8.594], [7.773, 2.983, 11.719], [2.735, 8.766, 13.176], [6.698, 5.622, 6.399], [3.082, 10.198, 5.436], [0.553, 0.44, 10.354], [2.336, 0.606, 7.77], [7.811, 9.688, 13.767], [7.866, 4.524, 6.052], [3.136, 0.937, 11.307], [9.377, 0.523, 6.605], [7.292, 7.122, 6.043], [1.704, 3.716, 6.156], [3.676, 7.601, 5.303], [1.979, 0.696, 6.175], [1.593, 9.509, 12.245], [5.98, 6.903, 12.325], [3.804, 6.419, 7.483], [4.608, 0.813, 9.116], [3.682, 3.978, 14.766], [4.532, 3.014, 10.984], [8.884, 2.026, 6.152], [8.414, 7.812, 9.02], [9.402, 3.874, 8.062], [4.685, 5.792, 8.674], [0.396, 0.261, 6.027], [2.01, 3.765, 10.703], [3.16, 3.39, 13.25], [2.661, 4.949, 5.593], [9.754, 5.168, 8.967], [0.123, 4.007, 5.794], [9.905, 3.71, 12.993], [7.531, 1.367, 11.641], [3.782, 5.459, 11.834], [7.782, 7.31, 10.449], [7.172, 8.71, 6.475], [8.846, 4.228, 11.924], [3.404, 9.837, 14.174], [8.358, 9.813, 6.106], [4.127, 9.036, 5.982], [3.829, 6.07, 5.9], [2.122, 2.226, 5.599], [4.56, 6.83, 11.498], [4.571, 1.424, 10.671], [5.762, 9.239, 5.809], [9.558, 8.88, 9.471], [3.802, 2.762, 15.862], [7.214, 2.808, 18.256], [8.949, 9.349, 18.045], [3.766, 9.129, 22.163], [0.265, 5.247, 23.642], [2.014, 1.292, 23.266], [3.778, 8.076, 18.321], [7.262, 3.885, 22.173], [5.49, 5.475, 19.538], [2.015, 6.544, 23.271], [9.005, 5.295, 21.691], [7.267, 7.692, 23.697], [9.002, 0.044, 21.679], [0.264, 7.69, 23.693], [3.82, 9.413, 20.015], [0.264, 3.881, 22.168], [7.229, 9.343, 19.985], [1.973, 4.077, 18.03], [7.257, 1.383, 19.702], [5.517, 8.014, 21.882], [7.262, 4.091, 19.976], [2.013, 5.294, 21.687], [0.17, 2.385, 15.879], [0.255, 8.112, 18.475], [7.262, 2.44, 23.695], [7.264, 9.13, 22.163], [9.011, 2.768, 21.879], [9.018, 5.455, 19.527], [9.014, 8.014, 21.879], [0.263, 9.13, 22.164], [7.259, 10.498, 23.637], [0.232, 4.079, 19.96], [7.217, 7.994, 18.283], [0.2, 9.41, 20.054], [9.01, 1.294, 23.265], [5.513, 2.768, 21.881], [2.043, 0.335, 19.592], [5.516, 5.296, 21.689], [3.761, 1.449, 19.713], [3.47, 8.055, 16.356], [0.284, 2.824, 18.247], [7.261, 7.203, 16.056], [3.766, 10.495, 23.636], [2.016, 2.765, 21.876], [0.265, 2.438, 23.688], [8.98, 0.205, 19.543], [5.512, 0.045, 21.677], [3.765, 7.689, 23.693], [8.978, 4.06, 17.983], [2.015, 8.015, 21.879], [3.71, 6.601, 19.783], [5.516, 6.544, 23.275], [5.534, 9.403, 17.96], [3.75, 2.865, 18.179], [5.512, 1.29, 23.266], [10.26, 5.869, 15.361], [3.775, 4.092, 19.932], [0.256, 10.497, 23.636], [5.492, 0.232, 19.515], [5.452, 1.594, 17.906], [1.99, 5.459, 19.554], [5.563, 4.118, 17.982], [9.08, 6.888, 18.0], [0.254, 1.414, 19.716], [7.261, 5.248, 23.653], [9.013, 6.545, 23.275], [3.761, 2.437, 23.695], [3.764, 3.881, 22.17], [2.011, 0.042, 21.683], [1.899, 6.816, 18.004], [3.764, 5.247, 23.645], [7.282, 2.432, 16.023], [0.475, 4.073, 14.687], [2.003, 9.404, 18.212], [8.925, 1.235, 15.812], [0.249, 6.607, 19.882], [9.194, 7.625, 15.748], [5.477, 6.885, 18.046], [2.339, 4.844, 15.185], [7.286, 4.767, 15.289], [7.279, 6.608, 19.761], [5.252, 0.783, 15.578], [5.134, 7.534, 14.823], [8.994, 9.83, 14.921], [1.807, 10.376, 15.954], [7.963, 0.666, 13.048], [2.096, 7.494, 13.879], [4.991, 4.901, 14.67], [1.807, 6.825, 15.803], [0.444, 8.413, 16.364]]}, "structure_after_r2SCAN": {"cell_angstrom": [10.5, 10.5, 29.0], "elements": "O O Si O O O O Si O O O Si O O O Si O Si Si O O O O O O O Si O Si Si O O O Si O O Si O Si O Si O O O O Si O O Si O Si O O O O Si O O Si O O Si Si O O Si Si O Si Si O O O Hf O Hf O Hf Hf Hf Hf Hf O O O O O Hf O O O O O O O Hf O Hf O Hf O Hf O O Hf O Hf O Hf O O O Hf O O O O Hf O O O O O Hf O Hf Hf O O O Hf O Hf O O O O Hf O Hf O O O O In O In O In O O Sr O Sr Sr O Sr O O O In O", "tags": "011101100111100111110100110110010101000001100110000011000111101100001101111222121222221211121211222122211122121111222122121211211211111122222121111111111111111111", "positions_angstrom": [[8.967, 6.445, 8.346], [8.071, 8.114, 12.883], [3.292, 3.764, 11.676], [4.832, 6.808, 9.923], [9.405, 0.626, 8.232], [7.983, 5.449, 12.42], [9.296, 4.691, 10.428], [9.169, 3.607, 6.477], [5.308, 5.463, 5.518], [8.508, 0.863, 17.804], [6.136, 9.427, 14.182], [7.455, 6.913, 11.952], [3.583, 7.909, 12.129], [7.286, 8.563, 8.109], [1.901, 3.538, 7.759], [1.912, 10.341, 10.906], [8.383, 0.476, 10.534], [2.063, 4.357, 9.152], [9.636, -0.03, 9.665], [2.668, 9.475, 9.757], [4.008, 9.13, 7.598], [3.67, 4.651, 9.156], [6.119, 5.39, 7.95], [0.86, 5.498, 9.019], [5.912, 0.852, 11.402], [1.546, 0.913, 17.754], [3.455, 10.267, 8.594], [7.677, 2.848, 11.596], [2.422, 8.568, 13.121], [6.698, 5.622, 6.399], [3.082, 10.198, 5.436], [0.539, 0.462, 10.304], [2.336, 0.606, 7.77], [7.626, 9.491, 13.684], [7.866, 4.524, 6.052], [3.117, 0.875, 11.32], [9.377, 0.523, 6.605], [7.292, 7.122, 6.043], [1.704, 3.716, 6.156], [3.676, 7.601, 5.303], [1.979, 0.696, 6.175], [1.456, 9.46, 12.15], [5.864, 6.841, 12.295], [3.804, 6.419, 7.483], [4.608, 0.813, 9.116], [3.243, 3.748, 14.749], [4.518, 2.949, 10.956], [8.884, 2.026, 6.152], [8.414, 7.812, 9.02], [9.402, 3.874, 8.062], [4.685, 5.792, 8.674], [0.396, 0.261, 6.027], [1.987, 3.672, 10.646], [3.086, 3.167, 13.175], [2.661, 4.949, 5.593], [9.754, 5.168, 8.967], [0.123, 4.007, 5.794], [9.84, 3.51, 12.803], [7.481, 1.237, 11.622], [3.723, 5.321, 11.833], [7.714, 7.304, 10.413], [7.172, 8.71, 6.475], [8.741, 4.103, 11.829], [3.148, 9.543, 14.183], [8.358, 9.813, 6.106], [4.127, 9.036, 5.982], [3.829, 6.07, 5.9], [2.122, 2.226, 5.599], [4.446, 6.714, 11.5], [4.551, 1.363, 10.679], [5.762, 9.239, 5.809], [9.587, 8.849, 9.446], [3.371, 2.5, 15.803], [6.71, 2.1, 18.227], [8.454, 8.664, 17.969], [3.254, 8.395, 22.062], [-0.248, 4.514, 23.542], [1.501, 0.558, 23.166], [3.29, 7.398, 18.222], [6.749, 3.151, 22.072], [4.987, 4.798, 19.472], [1.502, 5.81, 23.17], [8.492, 4.561, 21.59], [6.754, 6.958, 23.597], [8.49, -0.69, 21.579], [-0.248, 6.956, 23.593], [3.321, 8.708, 19.923], [-0.249, 3.148, 22.068], [6.736, 8.656, 19.906], [1.468, 3.42, 17.939], [6.736, 0.665, 19.631], [5.004, 7.28, 21.781], [6.746, 3.379, 19.902], [1.5, 4.56, 21.587], [-0.327, 2.012, 15.883], [-0.239, 7.416, 18.387], [6.749, 1.706, 23.595], [6.751, 8.397, 22.062], [8.498, 2.034, 21.778], [8.512, 4.781, 19.452], [8.501, 7.28, 21.778], [-0.25, 8.396, 22.064], [6.746, 9.764, 23.536], [-0.268, 3.389, 19.864], [6.723, 7.372, 18.235], [-0.315, 8.706, 19.959], [8.497, 0.56, 23.164], [5.0, 2.034, 21.781], [1.547, -0.344, 19.514], [5.003, 4.562, 21.589], [3.269, 0.761, 19.609], [2.975, 7.55, 16.25], [-0.21, 2.176, 18.165], [6.78, 7.031, 16.054], [3.253, 9.761, 23.535], [1.503, 2.031, 21.776], [-0.248, 1.704, 23.588], [8.486, -0.485, 19.456], [4.999, -0.689, 21.577], [3.252, 6.955, 23.593], [8.444, 3.409, 17.919], [1.502, 7.281, 21.778], [3.225, 5.92, 19.677], [5.003, 5.81, 23.175], [5.024, 8.674, 17.923], [3.245, 2.212, 18.087], [4.999, 0.556, 23.165], [9.768, 5.572, 15.185], [3.271, 3.399, 19.825], [-0.257, 9.763, 23.535], [4.971, -0.457, 19.422], [4.945, 0.909, 17.752], [1.493, 4.791, 19.45], [5.091, 3.452, 17.921], [8.558, 6.185, 17.904], [-0.247, 0.715, 19.591], [6.748, 4.514, 23.552], [8.5, 5.811, 23.174], [3.248, 1.703, 23.595], [3.252, 3.147, 22.069], [1.498, -0.692, 21.582], [1.421, 6.154, 17.878], [3.251, 4.513, 23.544], [6.764, 2.062, 15.964], [-0.125, 3.703, 14.728], [1.522, 8.724, 18.164], [8.423, 0.934, 15.712], [-0.241, 5.915, 19.787], [8.703, 7.301, 15.624], [5.015, 6.134, 17.876], [1.788, 4.453, 15.001], [6.393, 4.555, 16.077], [6.76, 5.91, 19.672], [4.821, 0.652, 15.189], [4.783, 7.428, 14.766], [8.711, 9.534, 14.919], [1.384, 9.746, 15.908], [7.9, 0.502, 13.028], [1.541, 7.437, 13.793], [4.423, 4.824, 14.816], [1.329, 6.406, 15.605], [-0.025, 7.888, 16.336]]}, "run_times": ["melt and quench of 2 cells with the learned potential PET-MAD, 64 runs (162 atoms): 3,182 to 5,678 s each on 4 vCPUs (AMD EPYC, Intel Xeon).", "r²SCAN relaxation, 128 runs (162 atoms): 132 to 921 s each on 16 vCPUs (AMD EPYC, Intel Xeon).", "HSE06 single point, 4 runs (162 atoms): 503 to 770 s each on 16 vCPUs (AMD EPYC)."]}